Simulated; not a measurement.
{"formula": "SrCa(O2)2", "space_group": "C2", "property": "Raman spectrum", "method": {"name": "harmonic modes at Γ, from force constants, Born charges and Raman tensors by perturbation theory in r²SCAN, with Placzek's formula for a powder's areas at 532 nm and 300 K, off resonance", "program": "The DFT code, with our own scripts for the modes, their symmetries and their areas", "known_error": "In our tests on 40 insulators, half of 110 measured Raman lines were met within 1.4%, and nine in ten within 7%; the line of largest area was the one that is measured strongest in 8 of 10 crystals (whose spectra we took from memory), and no efficiency was set against a measured one."}, "notes": ["Strongest means of largest area. Widths aren't calculated, and a narrow line may stand taller.", "Only a few kinds of bond are examined in naming a mode's motion, so it may also stretch others.", "Polar modes are given at their transverse frequencies, with only the Raman area that is scattered within about 15 cm⁻¹ of those. Their longitudinal and oblique waves scatter at other frequencies, and are left out of the lines, the total and the shares.", "The remaining notes are on the crystal's structure and ground state.", "The gap in r²SCAN is typically 20 to 30% too narrow, by our tests."], "caution": "Some of these results are doubtful; see the notes after them.", "values": {"lines_allowed_by_symmetry": 15, "strongest_line_cm-1": 863, "strongest_line_percent_of_area": 39, "strongest_line_efficiency_1e-9_per_cm_per_sr": 290, "total_efficiency_1e-9_per_cm_per_sr": 750, "lines": [{"frequency_cm-1": 132, "symmetry": "B", "area_percent_of_strongest": 8, "kinetic_energy_and_motion": "Ca 46%, Sr 33%, O 21%"}, {"frequency_cm-1": 141, "symmetry": "A", "area_percent_of_strongest": 8, "kinetic_energy_and_motion": "Ca 46%, Sr 42%"}, {"frequency_cm-1": 222, "symmetry": "B", "area_percent_of_strongest": "<1", "kinetic_energy_and_motion": "O 66%, Sr 34%; shifts O₂ groups"}, {"frequency_cm-1": 243, "symmetry": "B", "area_percent_of_strongest": 3, "kinetic_energy_and_motion": "O 83%"}, {"frequency_cm-1": 248, "symmetry": "A", "area_percent_of_strongest": 1, "kinetic_energy_and_motion": "O 69%, Ca 22%; shifts O₂ groups"}, {"frequency_cm-1": 252, "symmetry": "B", "area_percent_of_strongest": 2, "kinetic_energy_and_motion": "O 54%, Ca 38%"}, {"frequency_cm-1": 263, "symmetry": "A", "area_percent_of_strongest": 4, "kinetic_energy_and_motion": "O 97%; shifts O₂ groups"}, {"frequency_cm-1": 272, "symmetry": "B", "area_percent_of_strongest": 10, "kinetic_energy_and_motion": "O 79%, Sr 19%"}, {"frequency_cm-1": 302, "symmetry": "A", "area_percent_of_strongest": 13, "kinetic_energy_and_motion": "O 93%; turns O₂ groups"}, {"frequency_cm-1": 309, "symmetry": "B", "area_percent_of_strongest": 4, "kinetic_energy_and_motion": "Ca 50%, O 47%"}, {"frequency_cm-1": 339, "symmetry": "B", "area_percent_of_strongest": "<1", "kinetic_energy_and_motion": "O 84%, Ca 15%; turns O₂ groups"}, {"frequency_cm-1": 339, "symmetry": "A", "area_percent_of_strongest": 2, "kinetic_energy_and_motion": "O 100%; turns O₂ groups"}, {"frequency_cm-1": 355, "symmetry": "A", "area_percent_of_strongest": "<1", "kinetic_energy_and_motion": "O 95%; shifts O₂ groups"}, {"frequency_cm-1": 863, "symmetry": "B", "area_percent_of_strongest": 100, "kinetic_energy_and_motion": "O 100%; stretches O–O"}, {"frequency_cm-1": 885, "symmetry": "A", "area_percent_of_strongest": 98, "kinetic_energy_and_motion": "O 100%; stretches O–O"}], "optical_modes_by_where_symmetry_allows_them": {"Raman and infrared": "7A + 8B"}, "mean_electronic_permittivity": 3.14}, "structure": {"cell": {"a": 7.008, "b": 3.729, "c": 7.229, "beta": 118.41}, "sites": [["Sr", "2a", 0, 0, 0], ["Ca", "2b", 0, 0.2978, 0.5], ["O", "4c", 0.2298, -0.0021, 0.8198], ["O", "4c", 0.2502, 0.7995, 0.6507]], "relaxed_in": "r²SCAN", "starting_structure": "a calculated one from the Open Quantum Materials Database"}, "ground_state": {"method": "r²SCAN", "program": "dft", "energy_above_hull_meV_per_atom": 18, "magnetic_order": "none"}, "notes_on_the_results": {"notes": ["The line at 885 cm⁻¹ is 98% as strong as the strongest, so a small error could make them change places.", "In the vibration at 863 cm⁻¹, with the largest move of an atom taken as 0.1 Å, the first-order changes of length include −0.20 to +0.20 Å for O–O (1.49 Å long), −0.07 to +0.07 Å for Ca–O (2.38 to 2.46 Å long, and changing most at 2.46) and −0.08 to +0.08 Å for Sr–O (2.51 to 2.55 Å long, and changing most at 2.51).", "For the three strongest lines, the sites with at least 15% of the kinetic energy are: O1 (51%) and O2 (49%) in the B line at 863 cm⁻¹; O1 (51%) and O2 (49%) in the A line at 885 cm⁻¹; O2 (70%) and O1 (23%) in the A line at 302 cm⁻¹. An element's sites are numbered in the structure's order.", "A separate calculation of its harmonic spectrum, by frozen waves, found no imaginary mode at its own wavevectors."]}, "run_times": {"this_property": ["r²SCAN DFPT Γ-point phonons, permittivity and Born charges with their ground state (6 atoms, 120 k-points, further k-points of its own for the field's response): 28 s on 4 vCPUs (Intel Xeon Platinum 8488C).", "r²SCAN DFPT Raman tensors and χ⁽²⁾ with their ground state (6 atoms, 75 k-points, further k-points of its own for the field's response): 21 s on 16 vCPUs (AMD EPYC).", "Together these used 7.5 vCPU-minutes."]}}